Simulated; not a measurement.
{"formula": "K2H7P3O9", "space_group": "P-1", "property": "band gap under pressure", "method": {"name": "r²SCAN, from cells of slightly less and more volume with the shape and atoms relaxed, at 0 K", "program": "dft", "known_error": "In our tests of r²SCAN on nine mostly stiff crystals without moments, the gap's dE/d ln V was on average 1.0 eV from the measured one and its dE/dP 7 meV per GPa, though a soft crystal's error per GPa can be many times that."}, "notes": ["The remaining notes are on the crystal's structure and ground state.", "The gap in r²SCAN is typically 20 to 30% too narrow, by our tests."], "values": {"gap_slope_with_pressure_meV_per_GPa": 142, "gap_slope_with_log_volume_eV": -2.44, "least_direct_gap_slope_with_log_volume_eV": -2.37, "hydrostatic_bulk_modulus_GPa": 17.1}, "structure": {"cell": {"a": 7.601, "b": 8.504, "c": 8.984, "alpha": 78.63, "beta": 67.39, "gamma": 87.57}, "sites": [["K", "2i", 0.0871, 0.0784, 0.152], ["K", "2i", 0.1842, 0.5972, 0.0971], ["H", "2i", 0.1549, 0.5885, 0.5035], ["H", "2i", 0.202, 0.2554, 0.6355], ["H", "2i", 0.2497, 0.9146, 0.4222], ["H", "2i", 0.3531, 0.2949, 0.2503], ["H", "2i", 0.4243, 0.5186, 0.6628], ["H", "2i", 0.4293, 0.9147, 0.6239], ["H", "2i", 0.4485, 0.8228, 0.2101], ["P", "2i", 0.0337, 0.7189, 0.5158], ["P", "2i", 0.3558, 0.3658, 0.7555], ["P", "2i", 0.4398, 0.8955, 0.7785], ["O", "2i", 0.0035, 0.2406, 0.6408], ["O", "2i", 0.1338, 0.3213, 0.3228], ["O", "2i", 0.1521, 0.8601, 0.5299], ["O", "2i", 0.178, 0.3747, 0.9013], ["O", "2i", 0.2465, 0.9078, 0.9072], ["O", "2i", 0.3362, 0.264, 0.6354], ["O", "2i", 0.401, 0.9895, 0.2388], ["O", "2i", 0.4711, 0.7038, 0.2026], ["O", "2i", 0.4933, 0.2825, 0.1878]], "relaxed_in": "r²SCAN", "starting_structure": "a measured one from the Crystallography Open Database"}, "ground_state": {"method": "r²SCAN", "program": "dft", "energy_above_hull_meV_per_atom": 18, "band_gap_eV": 7.28, "magnetic_order": "none"}, "notes_on_the_results": {"notes": ["With 2% less and more volume (steps of 0.02 in ln V), and the shape and atoms relaxed, the pressure changes by +0.36 and −0.33 GPa, which is a bulk modulus of 17.1 GPa. Each 1% of volume changes a by 0.18%, b by 0.54% and c by 0.38%, and the angles too.", "The r²SCAN gap changes by +48 meV when squeezed and by −49 meV when stretched, so dE/d ln V is −2.44 eV and dE/dP is 142.4 meV per GPa.", "The least direct gap changes by +47 meV when squeezed and by −48 meV when stretched, so its dE/d ln V is −2.37 eV and its dE/dP is 138.2 meV per GPa."]}, "run_times": {"this_property": ["r²SCAN relaxation in a fixed cell, 11 runs (42 atoms, 80 k-points): from 33 s (4 steps) to 89 s (9 steps) on 16 vCPUs (AMD EPYC), summing to 11 min.", "r²SCAN single point with band energies, 3 runs (42 atoms, 3×3×3 k-mesh): from 17 s (bands at 56 k-points) to 43 s (bands at 55 k-points) on 16 vCPUs (AMD EPYC), summing to 87 s.", "Together these used 3.4 vCPU-hours."]}}